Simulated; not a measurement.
{"formula": "Cu3MgFe4O12", "space_group": "Im-3", "property": "magnetocrystalline anisotropy and orbital moments", "method": {"name": "r²SCAN with spin–orbit coupling, by second variation with a local stand-in for r²SCAN's exchange–correlation kernel in the spins' response", "program": "dft", "known_error": "On 20 ferromagnetic metals in our tests, given their measured structures and orders, it had the measured easy direction for 15 and the anisotropy constant within a factor of two for 10, but another order can reverse its sign."}, "notes": ["These values belong to the calculated collinear order, which may well not be the real one, and another order would have others.", "The finest k-mesh has 1,728 points, with 114 empty bands and a smearing of 0.1 eV.", "In the calculated order, spins are opposed in half of the Fe–Fe pairs at 3.65 Å and in half at 5.17 Å. The real crystal's pattern can be another.", "The remaining notes are on the crystal's structure and ground state.", "r²SCAN+U can choose the wrong magnetic order, or give one to a crystal that really has none."], "caution": "The crystal's structure or ground state is in some doubt; see the notes after the results.", "values": {"anisotropy_constant_MJ_per_m3": null}, "structure": {"cell": {"a": 7.309}, "sites": [["Cu", "6b", 0, 0.5, 0.5], ["Mg", "2a", 0, 0, 0], ["Fe", "8c", 0.25, 0.25, 0.25], ["O", "24g", 0, 0.168, 0.3096]], "relaxed_in": "r²SCAN+U (U = 3 eV on Cu and 2.5 eV on Fe)", "starting_structure": "a calculated one from the Alexandria database"}, "ground_state": {"method": "r²SCAN+U", "program": "dft", "energy_above_hull_meV_per_atom": 140, "magnetic_order": "ferrimagnetic"}, "notes_on_the_results": {"notes": ["None of the figures below is given as a value, since it is an oxide or a halide that comes out as a metal, which is often false and then spoils the anisotropy.", "Spin–orbit coupling is added to the collinear state by second variation. In r²SCAN the spin moments within atomic spheres are Fe 3.48 and −3.66; O 0.12 and 0.02 μB. This calculation leaves out the U, so its moments and gap differ from the ground state's. The net spin moment gives μ₀M = 0.49 T.", "The spins come out lying in the plane at right angles to [111]. Along [111] they cost 0.041 meV per magnetic atom more, so K = −0.133 MJ/m³, to within about 0.002 from the k-points and their smearing. The order has less symmetry than the crystal, and these directions are for one of its domains.", "Orbital moments within atomic spheres, in second variation, with the spins along [111] and then along [2 −1 −1], and positive where parallel to the atom's spin: Fe 0.014 and 0.012 μB.", "The remaining notes are on the crystal's structure and ground state.", "In its magnetic order, a distortion strains the crystal by up to 0.4% and shifts atoms by up to 0.03 Å, which is averaged out in the structure that is given.", "The crystal comes out as a metal with its U, which suits insulators: a U favours moments, and an order of charges or orbitals that would open a gap can be missed."]}, "run_times": {"this_property": ["r²SCAN single point with force-theorem magnetic anisotropy, 2 runs (20 atoms, 6×6×6 k-mesh, spin-polarised): 54 s and 2.5 min (12×12×12 k-mesh for the non-self-consistent bands) on 16 vCPUs.", "pymatgen, Ewald sums of magnetic dipoles: 1 s on 4 vCPUs (Intel Xeon).", "Together these used 54 vCPU-minutes."]}}